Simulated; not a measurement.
{"formula": "Zn3BeTe4", "space_group": "I-42m", "property": "doping limits", "method": {"name": "r²SCAN+rVV10 supercells of the charged native defects, at one k-point, corrected for their size, and set against HSE06's band edges", "program": "VASP 6.6.1, with our DFT code for the band edges and the permittivity, and pydefect 0.10.1 for the correction", "known_error": "Where two crystals' limits differed by 0.75 eV or more, the one with the lower value had reached the higher measured carrier density in 26 of 26 p-type pairs, mostly against three oxides, and 36 of 47 n-type ones, and in wide gaps the limits can be too hopeful by 0.7 eV or more."}, "notes": ["The limits are from vacancies of Zn, Be and Te; interstitial Zn, Be and Te; the antisites Te on Zn, Te on Be, Zn on Te and Be on Te. Net charges are in brackets, with any spin. With its electrons paired, each is taken at its usual charges, or, if it has none, at growing charges of both signs, up to one that is too great for it, and beyond 4 only as far as its ions' full charges lead. Unpaired electrons are tried where one of those states has a level for them. A listed state needn't be the defect's stable one anywhere in the gap, and at a high charge may include carriers that the host traps beside it. The supercell has 48 atoms, and its images lie 11.2 Å apart. There, at one mean-value k-point, away from Γ, VASP relaxed 55 defect structures with PBEsol, and then, with r²SCAN+rVV10, each defect's best at each charge that it held. A relaxation stops, often at its first step in the second functional, once it is predicted to gain under 4 meV more in the first or 8 meV in the second, and that gain is counted. One that runs out of steps may have up to 50 meV left. The size correction (after Kumagai and Oba) uses a static permittivity of 9.8 to 9.9 by axis.", "A limit is the Fermi level at which the first of these native defects costs nothing, and says nothing of whether a dopant dissolves or is shallow.", "The remaining notes are on the crystal's structure and ground state.", "The gap in r²SCAN+rVV10 is typically 20 to 30% too narrow, by our tests.", "With spin–orbit coupling a gap in r²SCAN+rVV10 is usually too narrow, so it needn't be nearer the real one than the gap without."], "caution": "Some of these results are doubtful; see the notes after them.", "structure": {"cell": {"a": 5.972, "c": 11.918}, "sites": [["Zn", "2a", 0, 0, 0], ["Zn", "4d", 0, 0.5, 0.25], ["Be", "2b", 0, 0, 0.5], ["Te", "8i", 0.2368, 0.2368, 0.3802]], "relaxed_in": "r²SCAN+rVV10", "starting_structure": "a calculated one from the Alexandria database"}, "values": {"host_band_gap_eV": 2.78, "p_type_limit_above_valence_band_eV": -0.68, "n_type_limit_below_conduction_band_eV": 1.02, "growth_for_these_limits": "the best for each doping"}, "ground_state": {"method": "r²SCAN+rVV10", "program": "our DFT code", "energy_above_hull_meV_per_atom": 6, "magnetic_order": "none"}, "notes_on_the_results": {"notes": ["Aligned by the mean electrostatic potential, HSE06's valence-band top lies 0.26 eV below r²SCAN+rVV10's, and its conduction-band bottom 0.23 eV above r²SCAN+rVV10's, whose gap is 2.29 eV with the supercell's settings. These values leave out spin–orbit coupling, which narrows the ground state's gap by 0.27 eV. The chemical potentials are bounded by the crystal's competing phases, calculated in our DFT code with r²SCAN+rVV10 at 0 K. Any lower form of its own formula is ignored. These energies put the crystal 6 meV per atom above its competing phases of other formulas, which is within the functional's error, so it is taken as level with them, which narrows the chemical potentials' range or fixes them.", "p-type limit: −0.68 eV, counted from the valence-band top into the gap, and so inside the band. Only with the Fermi level there would interstitial Zn (2+) and Te on Zn (2+) cost nothing. This is with chemical potentials, counted from the elements at 0 K, of −0.99 eV for Zn, −0.84 eV for Be and −0.08 eV for Te, in equilibrium with solid BeTe from the Materials Project and solid ZnTe from the Materials Project.", "In that growth, with the Fermi level at the valence-band top, the formation energies, in the order in which the donors would pin it, are 1.36 eV for interstitial Zn (2+), 1.36 eV for Te on Zn (2+), 1.38 eV for interstitial Be (2+), 1.59 eV for Te on Be (2+), 1.84 eV for the Te vacancy (2+), 4.50 eV for Be on Te (4+), 1.44 eV for Te on Zn (+, spin 1/2), 4.61 eV for Be on Te (3+, spin 1/2), 3.22 eV for Zn on Te (2+), 1.75 eV for Te on Be (+, spin 1/2), 4.24 eV for Be on Te (2+), 2.65 eV for interstitial Zn (+, spin 1/2), 2.94 eV for interstitial Be (+, spin 1/2), 3.01 eV for the Te vacancy (+, spin 1/2), 3.82 eV for Zn on Te (+, spin 1/2) and 5.19 eV for Be on Te (+, spin 1/2). Where a defect costs more at a greater charge, by these energies it never takes that charge with the Fermi level in the gap. Interstitial Zn (2+) has 4 Te at 2.64 Å, 2 Be at 3.02 to 3.05 Å and 4 Zn at 3.06 to 3.11 Å.", "n-type limit: 1.02 eV, counted from the conduction-band bottom into the gap. With the Fermi level there, the Be vacancy (2−) costs nothing. This is with chemical potentials, counted from the elements at 0 K, of −0.15 eV for Zn, 0.00 eV for Be and −0.92 eV for Te, in equilibrium with elemental Be, solid BeTe from the Materials Project and solid ZnTe from the Materials Project.", "In that growth, with the Fermi level at the conduction-band bottom, the formation energies, in the order in which the acceptors would pin it, are −2.05 eV for the Be vacancy (2−), −2.01 eV for the Zn vacancy (2−), 0.06 eV for the Te vacancy (3−, spin 1/2), 0.23 eV for the Te vacancy (2−), 0.16 eV for the Be vacancy (−, spin 1/2), 0.27 eV for the Zn vacancy (−, spin 1/2), 0.92 eV for Zn on Te (3−, spin 1/2), 1.12 eV for Be on Te (3−, spin 1/2), 1.52 eV for Be on Te (4−), 0.77 eV for Zn on Te (2−), 1.55 eV for Zn on Te (4−), 1.25 eV for Be on Te (2−), 2.82 eV for interstitial Te (2−), 1.42 eV for the Te vacancy (−, spin 1/2), 1.58 eV for Zn on Te (−, spin 1/2), 2.47 eV for Be on Te (−, spin 1/2) and 3.33 eV for interstitial Te (−, spin 1/2). Where a defect costs more at a greater charge, by these energies it never takes that charge with the Fermi level in the gap. Around the Be vacancy (2−), its 4 nearest Te (at first 2.46 Å away) move about 0.05 Å inwards.", "HSE06 often falls short in a gap this wide. DD-RSH-CAM, a hybrid whose exact exchange follows the crystal's screening in r²SCAN, puts the band edges 3.1 eV apart, by our DFT code and without spin–orbit coupling. With its edges in place of HSE06's, the same defects would give a p-type limit of −0.57 eV and an n-type limit of 1.28 eV. In our tests on four oxides and nitrides, published n-type limits lay within about 0.2 eV of DD-RSH-CAM's, and three p-type ones between the two hybrids'.", "Te on Zn (4+), Te on Zn (3+), Te on Be (4+), Te on Be (3+), Zn on Te (4+) and Zn on Te (3+) are left out, since each doesn't hold that charge here, and takes electrons from the valence band or from distant atoms. Whether a defect holds a charge was tested only in PBEsol or r²SCAN, so a state that is left out might be held with the Fermi level between r²SCAN's band edge and HSE06's. The p-type limit lies beyond r²SCAN's own band edge, so such a state could pin the Fermi level sooner. A hole or an electron in a wide orbital that is made of a band's own states is taken to move with that band's edge from r²SCAN to HSE06. The formation energies above include that change, which is 0.26 eV for the Zn vacancy (−, spin 1/2) and 0.26 eV for the Be vacancy (−, spin 1/2)."]}, "run_times": {"this_property": ["Our DFT code, r²SCAN single point, 2 runs (8 atoms): 8 s (200 k-points) and 13 s (75 k-points) on 4 vCPUs.", "Our DFT code, r²SCAN single point with band energies, 2 runs (8 atoms, 75 k-points): 8 s (bands at 25 k-points) and 21 s (bands at 49 k-points) on 4 vCPUs.", "Our DFT code, HSE06 single point with band energies (8 atoms, 75 k-points, bands at 4 k-points): 79 s on 16 vCPUs (AMD EPYC).", "Our DFT code, r²SCAN single point with band energies (8 atoms, 5×5×5 k-mesh, bands at 4 k-points): 10 s on 4 vCPUs (AMD EPYC).", "Our DFT code, r²SCAN DFPT Γ-point phonons, permittivity and Born charges with their ground state (8 atoms, 75 k-points, 7×7×7 k-mesh for the density and further k-points of its own for the field's response): 51 s on 16 vCPUs (AMD EPYC).", "pydefect, finite-size charge corrections, 88 runs: 2 to 3 s each on 4 vCPUs, summing to 3.1 min.", "Our DFT code, r²SCAN DFPT permittivity and Born charges with their ground state (8 atoms, 75 k-points, 7×7×7 k-mesh for the density and further k-points of its own for the field's response): 2.1 min on 4 vCPUs (AMD EPYC).", "Our DFT code, RPA@r²SCAN dielectric matrix at one q-point with its ground state (8 atoms, 4 k-points, 886 empty bands, 150 eV screening cutoff): 19 s on 16 vCPUs (AMD EPYC).", "Our DFT code, DD-RSH-CAM single point (8 atoms, 75 k-points): 43 s on 16 vCPUs (AMD EPYC).", "Our DFT code, DD-RSH-CAM's screened stand-in single point with band energies (8 atoms, 75 k-points, bands at 4 k-points): 1.8 min on 16 vCPUs (AMD EPYC).", "Its runs, timed or not, include those on the perfect crystal, and any on an element, but not those behind its hull of competing phases."]}}